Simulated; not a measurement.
{"formula": "Ba2EuReO6", "space_group": "I4/m", "property": "Mössbauer parameters", "of": {"nucleus": "151Eu"}, "method": {"name": "r²SCAN", "program": "dft", "known_error": "In our tests its isomer shifts missed 26 measured ones by 1.3 mm/s on average, of a range of 14."}, "notes": ["The parameters are for atoms at rest. Velocities are for the γ ray of 21.54 keV. The coupling is eQVzz, for the ground level's tabulated quadrupole moment Q of +903 mb (Stone, IAEA, INDC(NDS)-0833, 2021).", "The isomer shift is against EuF₃, from the density at the nucleus by a straight line that is fitted to the measured shifts of 26 sites. It spreads the shifts of Eu(II) about half as widely again as they are measured. For Eu(III) it has held only in oxides and a fluoride. Beside Cl and Br, r²SCAN left that ion partly divalent, and its shift 4 mm/s too low. We haven't compared this nucleus's calculated couplings with measured ones.", "Spin–orbit coupling is left out, which can move the gradients at and beside Eu and Re. In our tests it moved some heavy elements' by next to nothing, and Bi's in Bi₂Se₃ by over half.", "The gradients are those of the magnetic state, whose order, uneven filling of the orbitals or slight distortion can give a site a gradient or an asymmetry that the structure's symmetry forbids.", "In a metal, Eu that is really trivalent or of intermediate valence can come out too nearly divalent, with a shift that is several mm/s too low.", "The remaining notes are on the crystal's structure and ground state.", "r²SCAN can make the volume of a compound of divalent Eu 5% too small. It also binds trivalent Eu too weakly, by about 0.6 eV for each Eu atom beyond its usual error, in our test against measurement.", "The magnetic orders were compared without spin–orbit coupling, which is strong on Re, and can change which is lowest.", "r²SCAN can give a metal moments that are too large, or that the real one lacks, and can choose the wrong order."], "caution": "The crystal's structure or ground state is in some doubt; see the notes after the results.", "structure": {"cell": {"a": 5.99, "c": 8.535}, "sites": [["Ba", "4d", 0, 0.5, 0.25], ["Eu", "2a", 0, 0, 0], ["Re", "2b", 0, 0, 0.5], ["O", "4e", 0, 0, 0.2726], ["O", "8h", 0.2407, 0.3058, 0]], "relaxed_in": "r²SCAN", "starting_structure": "a calculated one from the Open Quantum Materials Database"}, "values": {"sites": {"Eu": {"isomer_shift_mm_per_s": -4.4, "quadrupole_coupling_mm_per_s": null}}}, "ground_state": {"method": "r²SCAN", "program": "dft", "energy_above_hull_meV_per_atom": 0, "magnetic_order": "ferromagnetic"}, "notes_on_the_results": {"notes": ["At Eu the calculation gives a quadrupole coupling eQVzz of −0.14 mm/s, from Vzz = −0.114 towards a neighbouring O and η = 0.97 (a coarser mesh of k-points changes it by 0.01 mm/s), with Vzz in 10²¹ V/m².", "No quadrupole coupling is given as a value, since the f shell isn't half full, and this calculation can't be relied on for which of its orbitals are filled.", "No hyperfine field is given, since in our tests at Eu and Gd its contact part was 3 to 8 times the whole measured field.", "The remaining notes are on the crystal's structure and ground state.", "The crystal's relaxation began in space group P-1 with 10 atoms in the primitive cell, and ended within 0.03 Å of the higher symmetry of space group I4/m.", "Its Eu has a moment of about 6 μB, which marks it as trivalent, or nearly so. The real trivalent ion has no moment in its ground state, since its orbital moment, which is left out here, cancels its spin. r²SCAN also puts its one empty majority-spin 4f level at or just above the Fermi level, which closes any real gap or makes it far too narrow.", "r²SCAN puts europium's filled 4f states too high, which often closes a gap, and then makes its magnetic order unreliable. In that functional the crystal's electrons nearly fill whole bands, so the real one may well be a semiconductor."]}, "run_times": {"this_property": ["r²SCAN single point with electric field gradients, 2 runs (10 atoms, spin-polarised): 7.2 min (14×14×14 k-mesh) and 8.2 min (11×11×11 k-mesh) on 16 vCPUs (Intel Xeon)."]}}